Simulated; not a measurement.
{"series": "Capture at the levels of Si_Hf in hafnon, HfSiO₄", "what_changes": "the charge", "about": "These values are gathered from the members' own records, and the series may have further members that aren't given here. A pair of members is compared in the methods that have both. The methods disagree on it if two put it in opposite orders, each by more than any stated margin, and it's otherwise too close to tell if one is within that margin. Signs are counted likewise. A percentage is null where the mean size is within the margin. Agreement between methods doesn't show that they're right.", "quantities": [{"quantity": "the level above the valence band, in eV", "methods_and_checks": ["DFT, in supercells of 120 to 224 sites, with the screened hybrid HSE06, r²SCAN with 1/ε∞ of exact exchange (DD-r²SCAN), the middle-range hybrid HISS and plain r²SCAN. Each has its own band edges and its own curves, along the line between the two charges' minima. A small v is a vacancy. HSE06's levels passed their lab check, missing 55 measured ones, mostly in Si, Ge and GaN, by 0.13 eV on average (10% of the gap), while HISS's and r²SCAN's failed it. HSE06's differences within a host missed by 0.14 eV, nearly their own mean size, its only three in oxides were about 0.4 eV too shallow, and no gate oxide or silicon nitride was checked."], "members": [{"member": "(+2/+1)", "note": "Its own record has further notes. It's outside the gap in r²SCAN. The search for starts, in HSE06 or r²SCAN, met a state well under its own lowest Si_Hf(+2), at this charge or another, in which the host had rearranged further or another defect had formed. That state wasn't taken as a start. The search for starts, in HSE06 or r²SCAN, met a state well under its own lowest Si_Hf(+1), at this charge or another, in which the host had rearranged further or another defect had formed. That state wasn't taken as a start.", "HSE06": 0.39, "DD-r²SCAN": 1.16, "HISS": 0.93, "r²SCAN": -0.31}, {"member": "(+1/0)", "note": "Its own record has further notes. The search for starts, in HSE06 or r²SCAN, met a state well under its own lowest Si_Hf(+1), at this charge or another, in which the host had rearranged further or another defect had formed. That state wasn't taken as a start.", "HSE06": 0.63, "DD-r²SCAN": 1.39, "HISS": 1.17}, {"member": "(0/-1)", "note": "Its own record has further notes.", "HSE06": 5.2, "DD-r²SCAN": 5.83, "HISS": 5.85}, {"member": "(-1/-2)", "HSE06": 5.38, "DD-r²SCAN": 6.44, "HISS": 6.28, "r²SCAN": 4.75}], "agreement": {"margin": 0.03, "all methods": {"on_each_member's_sign": {"agree": 3}, "on_each_pair's_order": {"agree": 6, "disagree": 0}}, "DD-r²SCAN against HSE06": {"on_each_member's_sign": {"agree": 4, "disagree": 0}, "on_each_pair's_order": {"agree": 6, "disagree": 0}, "mean_difference": 0.805, "mean_absolute_difference_as_percent_of_the_mean_size": 27.8, "mean_absolute_difference_in_changes_between_members_as_percent_of_their_mean_size": 6.7}, "HISS against HSE06": {"on_each_member's_sign": {"agree": 4, "disagree": 0}, "on_each_pair's_order": {"agree": 6, "disagree": 0}, "mean_difference": 0.657, "mean_absolute_difference_as_percent_of_the_mean_size": 22.7, "mean_absolute_difference_in_changes_between_members_as_percent_of_their_mean_size": 6.1}, "r²SCAN against HSE06": {"on_each_pair's_order": {"disagree": 0}, "mean_difference": -0.665, "mean_absolute_difference_as_percent_of_the_mean_size": 23.1, "mean_absolute_difference_in_changes_between_members_as_percent_of_their_mean_size": 1.4}}}, {"quantity": "the mean of the two charges' relaxation energies, in eV", "methods_and_checks": ["DFT, in supercells of 120 to 224 sites, with the screened hybrid HSE06, r²SCAN with 1/ε∞ of exact exchange (DD-r²SCAN), the middle-range hybrid HISS and plain r²SCAN. Each has its own band edges and its own curves, along the line between the two charges' minima. A small v is a vacancy. These missed their lab check: 20 in HSE06, mostly in GaN, were too large by 0.17 eV on average (53% of their mean), as an offset and not a factor, though changes within a host were good to 28%."], "members": [{"member": "(+2/+1)", "note": "Its own record has further notes. r²SCAN's rests on an extended curve.", "HSE06": 0.97, "DD-r²SCAN": 1.27, "HISS": 1.37}, {"member": "(+1/0)", "note": "Its own record has further notes.", "HSE06": 1.04, "DD-r²SCAN": 1.29, "HISS": 1.37}, {"member": "(0/-1)", "note": "Its own record has further notes.", "HSE06": 2.08, "DD-r²SCAN": 2.31, "HISS": 2.37}, {"member": "(-1/-2)", "HSE06": 1.57, "DD-r²SCAN": 1.62, "HISS": 1.67, "r²SCAN": 1.45}]}, {"quantity": "the classical barrier to capturing an electron, in eV, where the level is in the gap and the curves give one under 2.5", "methods_and_checks": ["DFT, in supercells of 120 to 224 sites, with the screened hybrid HSE06, r²SCAN with 1/ε∞ of exact exchange (DD-r²SCAN), the middle-range hybrid HISS and plain r²SCAN. Each has its own band edges and its own curves, along the line between the two charges' minima. A small v is a vacancy. These missed their lab check: half of 16 in HSE06 were 0.12 to 2.3 eV where the measured activation energy is under 0.09, so a high one doesn't show that the real capture is slow."], "members": [{"member": "(+2/+1)", "note": "Its own record has further notes. HSE06's is over 2.5."}, {"member": "(+1/0)", "note": "Its own record has further notes. HSE06's is over 2.5."}, {"member": "(0/-1)", "note": "Its own record has further notes. HSE06's, DD-r²SCAN's and HISS's rest on an extended curve.", "HSE06": 0.0, "DD-r²SCAN": 0.08, "HISS": 0.0}, {"member": "(-1/-2)", "HSE06": 0.03, "DD-r²SCAN": 0.07, "HISS": 0.02, "r²SCAN": 0.0}], "agreement": {"margin": 0.03, "all methods": {"on_each_member's_sign": {"agree": 0, "disagree": 0}, "on_each_pair's_order": {"agree": 0, "disagree": 0}}, "DD-r²SCAN against HSE06": {"on_each_member's_sign": {"agree": 0, "disagree": 0}, "on_each_pair's_order": {"agree": 0, "disagree": 0}, "mean_difference": 0.06, "mean_absolute_difference_as_percent_of_the_mean_size": null, "mean_absolute_difference_in_changes_between_members_as_percent_of_their_mean_size": null}, "HISS against HSE06": {"on_each_member's_sign": {"agree": 0, "disagree": 0}, "on_each_pair's_order": {"agree": 0, "disagree": 0}, "mean_difference": -0.005, "mean_absolute_difference_as_percent_of_the_mean_size": null, "mean_absolute_difference_in_changes_between_members_as_percent_of_their_mean_size": null}}}, {"quantity": "the classical barrier to capturing a hole, in eV, where the level is in the gap and the curves give one under 2.5", "methods_and_checks": ["DFT, in supercells of 120 to 224 sites, with the screened hybrid HSE06, r²SCAN with 1/ε∞ of exact exchange (DD-r²SCAN), the middle-range hybrid HISS and plain r²SCAN. Each has its own band edges and its own curves, along the line between the two charges' minima. A small v is a vacancy. These missed their lab check: half of 16 in HSE06 were 0.12 to 2.3 eV where the measured activation energy is under 0.09, so a high one doesn't show that the real capture is slow."], "members": [{"member": "(+2/+1)", "note": "Its own record has further notes. In DD-r²SCAN the carrier moves to other atoms on the way to the valence band, and the curves follow it.", "HSE06": 0.09, "DD-r²SCAN": 0.0, "HISS": 0.03}, {"member": "(+1/0)", "note": "Its own record has further notes. In DD-r²SCAN the carrier moves to other atoms on the way to the valence band, and the curves follow it.", "HSE06": 0.02, "DD-r²SCAN": 0.04, "HISS": 0.0}, {"member": "(0/-1)", "note": "Its own record has further notes. HSE06's is not found, as the level stops moving."}, {"member": "(-1/-2)", "note": "HSE06's is over 2.5. r²SCAN's rests on an extended curve."}]}]}